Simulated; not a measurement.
{"formula": "PbHo2S4", "space_group": "Pnma", "property": "refractive index and optical absorption", "method": {"name": "r²SCAN by independent particles, moved to HSE06's gap, without excitons, local fields, phonons or spin–orbit coupling", "program": "our DFT code"}, "notes": ["If p, d or f levels of Pb form a band edge, spin–orbit coupling mixes them, which can brighten a weak or forbidden transition, though not one that parity forbids, and can shrink the spread between polarisations. The 4f electrons of Ho are held in the core, so every transition from or to them is missing, and the real crystal can absorb light below these onsets.", "The onsets share the error of HSE06's gap. In our tests on 56 compounds of Tl, Pb or Bi, HSE06 without spin–orbit coupling missed the measured gap by 0.5 eV on average, and was usually too wide.", "The remaining notes are on the crystal's structure and ground state.", "Ho is calculated as trivalent, with its 4f electrons held in the core, so their moment and levels are left out. Its PAW file is pslibrary's, regenerated with an added f projector that was set by agreement with VASP.", "The gap in r²SCAN is usually too narrow, but the 4f levels that are left out, above all Pr's and Tb's, can really lie inside a wide gap, and make the real one narrower still.", "With spin–orbit coupling a gap in r²SCAN is usually too narrow, so it needn't be nearer the real one than the gap without.", "The ground state's values with spin–orbit coupling are our DFT code's without it, plus the changes that VASP finds in r²SCAN, since our DFT code can't add it with our PAW files that hold 4f electrons in the core."], "caution": "Some of these results are doubtful; see the notes after them.", "values": {"refractive_index_at_long_wavelengths": 2.62, "electronic_permittivity": 6.85, "refractive_index_at_589_nm": 2.8, "refractive_index_at_589_nm_by_polarisation": {"along a": 2.79, "along b": 2.82, "along c": 2.8}, "birefringence_at_long_wavelengths": 0.03, "birefringence_at_589_nm": 0.031, "abbe_number": 12, "onset_of_direct_absorption_at_1_per_μm_eV": 3.47, "onset_above_band_gap_eV": 0.34, "onset_of_direct_absorption_at_10_per_μm_eV": 3.77, "direct_absorption_at_589_nm_per_μm": 0, "efficiency_of_an_ideal_solar_cell_0.5_μm_thick_by_direct_absorption_percent": 1.3}, "structure": {"cell": {"a": 12.013, "b": 3.957, "c": 14.354}, "sites": [["Pb", "4c", 0.2238, 0.25, 0.1627], ["Ho", "4c", 0.0615, 0.25, 0.3911], ["Ho", "4c", 0.0833, 0.25, 0.8991], ["S", "4c", 0.0873, 0.25, 0.5772], ["S", "4c", 0.2937, 0.25, 0.8292], ["S", "4c", 0.3727, 0.25, 0.5268], ["S", "4c", 0.4842, 0.25, 0.2879]], "relaxed_in": "r²SCAN", "starting_structure": "a calculated one from the Materials Project"}, "ground_state": {"method": "r²SCAN", "program": "our DFT code", "energy_above_hull_meV_per_atom": 0, "magnetic_order_without_4f_moments": "none"}, "notes_on_the_results": {"notes": ["Every transition is moved up by 0.48 eV, which makes the least direct gap 3.18 eV, as in HSE06. The band gap in HSE06 is 3.13 eV, and without phonons nothing is absorbed between the two.", "The transition across r²SCAN's least direct gap, at Γ, is forbidden or nearly so: its Kane energy 2|p|²/m is under 0.01 eV. The first transition at that point whose mean Kane energy is 1 eV or more lies 0.55 eV higher.", "Some polarisation reaches 1 per μm at 3.42 eV, and at 3.64 eV all of them do, a spread of 0.22 eV. By axis, it is first reached at 3.42 eV along a, 3.64 eV along b and 3.48 eV along c.", "Up to 10 eV, the mean ε₂, smoothed, has a peak of 16 at 4.9 eV.", "Sunlight (AM1.5G) offers 1.3 mA/cm² above the band gap of 3.13 eV, of which a film 500 nm thick on a mirror, with no reflection at its front, absorbs 0.5 by direct transitions. With only the radiative loss of a perfect absorber with that gap, a film's efficiency would be 1.3%.", "Spin–orbit coupling, which is left out, narrows the least direct gap by an estimated 0.19 eV, and may move the onsets by as much. A solar cell's efficiency could be far from this one.", "The remaining notes are on the crystal's structure and ground state.", "The ground state's band edges weren't searched for again with spin–orbit coupling, so its gap with that may be too wide."], "on_the_method": {"known_error": "We have no test with 4f electrons held in the core, and in our tests on 54 other crystals with direct gaps over 1.2 eV, it missed the refractive index measured below the gap by 3% on average."}}, "run_times": {"this_property": ["Our DFT code, HSE06 single point with band energies (28 atoms, 12 k-points, bands at 5 k-points): 5.5 min on 32 vCPUs (AMD EPYC).", "Our DFT code, r²SCAN single point with independent-particle optics (28 atoms, 24 k-points, 165 empty bands): 6.7 min on 16 vCPUs (AMD EPYC).", "Our DFT code, r²SCAN single point with independent-particle optics (28 atoms, 24 k-points, 1 k-point for the optics, 95 empty bands): 79 s on 4 vCPUs (AMD EPYC).", "Together these used 4.8 vCPU-hours."]}}